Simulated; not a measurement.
{"formula": "Hg3TeS2", "space_group": "Cc", "property": "relaxed structure and formation energy", "method": {"name": "r²SCAN+rVV10", "program": "our DFT code", "known_error": "On compounds with a large volume per atom in our tests, it missed measured formation enthalpies by 0.06 eV per atom and volumes by 1.7% on average. Its competing phases and elements may have used any of our builds. Put on one zero, their energies agreed within 0.13 meV per atom in nine of ten, but about one magnetic run in fifty ended in another state."}, "notes": ["A learned potential took the relaxation's first steps, and DFT finished it. No distortion of lower symmetry was looked for, except any that an order of spins or orbitals brings, so the crystal may be unstable against one.", "The values with spin–orbit coupling rest on a further run, with no atom moved. All the others leave it out. In our tests on six compounds, our DFT code and VASP differed by 0.01 eV per atom on average in the coupling's effect on the formation energy.", "The hull is built from a list of measured and predicted phases of these elements, in the same method. Most of those were relaxed by a learned potential and then loosely by DFT, which in a few left the potential's cell as it was.", "A label such as Hg1 counts that element's sites, in the structure's order.", "The formation energy is relative to solid Hg, trigonal Te and orthorhombic S₈.", "Our list of phases has no other structure of this formula, so none was compared."], "caution": "Some of these results are doubtful; see the notes after them.", "values": {"formation_energy_eV_per_atom": -0.172, "energy_above_hull_meV_per_atom": 43, "cohesive_energy_eV_per_atom": 1.99, "band_gap_eV": 0.0, "states_at_fermi_level_per_eV_per_atom": 0.005, "unenhanced_sommerfeld_coefficient_mJ_per_K2_per_mol_of_atoms": 0.011, "density_g_per_cm3": 7.75, "volume_Å3_per_atom": 28.35, "magnetic_order": "none", "formation_energy_with_spin_orbit_eV_per_atom": -0.185, "band_gap_with_spin_orbit_eV": 0.0, "states_at_fermi_level_with_spin_orbit_per_eV_per_atom": 0.001, "dimensions_of_bonding": 3, "is_polar": true, "nearest_neighbours_Å": {"Hg–S": 2.53, "Hg–Te": 2.79}, "neighbours": {"Hg1": "3 S (1 at 2.56 and 2 at 2.58 Å) and 1 Te at 2.79 Å [HgS₃Te tetrahedron, angles 106 to 113°]", "Hg2": "3 S (1 at 2.56 and 2 at 2.59 Å) and 1 Te at 2.80 Å [HgS₃Te tetrahedron, angles 102 to 116°]", "Hg3": "2 S at 2.53 and 2.56 Å and 2 Te at 2.80 and 2.83 Å [HgS₂Te₂ tetrahedron, angles 100 to 119°]", "Te": "4 Hg (1 at 2.79, 2 at 2.80 and 1 at 2.83 Å)", "S1": "4 Hg (1 at 2.53, 1 at 2.58 and 2 at 2.59 Å)", "S2": "4 Hg (3 at 2.56 and 1 at 2.58 Å)"}, "lowest_mixture_of_other_formulas": [{"formula": "HgS", "space_group": "P3_221", "share_of_atoms": 0.667, "formation_energy_eV_per_atom": -0.242, "structure_is_from": "the Materials Project"}, {"formula": "HgTe", "space_group": "F-43m", "share_of_atoms": 0.333, "formation_energy_eV_per_atom": -0.161, "structure_is_from": "the Materials Project"}], "energy_above_that_mixture_meV_per_atom": 43}, "structure": {"cell": {"a": 7.459, "b": 12.968, "c": 7.46, "beta": 109.43}, "sites": [["Hg", "4a", 0, 0.0798, 0], ["Hg", "4a", 0.0254, 0.2373, 0.5075], ["Hg", "4a", 0.0299, 0.3971, 0.0336], ["Te", "4a", 0.3967, 0.0842, 0.1377], ["S", "4a", 0.3907, 0.2595, 0.6401], ["S", "4a", 0.392, 0.4174, 0.1359]], "relaxed_in": "r²SCAN+rVV10", "before_relaxation": {"source": "a calculated one from the Alexandria database", "space_group": "Cc", "cell": {"a": 7.596, "b": 13.202, "c": 7.592, "beta": 109.37}, "sites": [["Hg", "4a", 0, 0.0815, 0], ["Hg", "4a", 0.0241, 0.238, 0.503], ["Hg", "4a", 0.0323, 0.3998, 0.0285], ["Te", "4a", 0.396, 0.0846, 0.1339], ["S", "4a", 0.3913, 0.2569, 0.6357], ["S", "4a", 0.3938, 0.4175, 0.1342]]}}, "notes_on_the_results": {"notes": ["The states at the Fermi level are averaged over about 0.1 eV. The mesh of k-points doesn't resolve so few, so they and the Sommerfeld coefficient are only rough.", "Through their 1 Te and 3 S, Hg1 and Hg2 each share corners with 12 Hg (Hg–S/Te–Hg 104 to 115°). Through its 2 Te and 2 S, Hg3 shares corners with 12 Hg (Hg–S/Te–Hg 104 to 115°).", "The relaxed crystal is itself among the listed phases, one from Alexandria.", "No lower state came from starting with parallel spins.", "Any gap is under 0.05 eV, as the valence and conduction bands touch or nearly do. They are at most 0.01 eV apart.", "With spin–orbit coupling any gap is at most 0.04 eV.", "Its bands, in r²SCAN+rVV10, touch or overlap only slightly, and that functional can close a real gap."]}, "run_times": {"relaxation_and_ground_state": ["The learned potential PET-MAD, first guess at the structure, which DFT may not use (12 atoms): 13 s on 4 vCPUs (AMD EPYC).", "Our DFT code, r²SCAN+rVV10 single point, 5 runs (12 atoms): from 18 s (3×3×3 k-mesh, spin-polarised) to 2.2 min (288 k-points) on 4 vCPUs, summing to 5.2 min.", "Our DFT code, r²SCAN+rVV10 relaxation (12 atoms, 5×5×5 k-mesh, 5 steps): 4 s on one H100 GPU.", "Our DFT code, r²SCAN+rVV10 single point with band energies (12 atoms, 135 k-points, bands at 211 k-points): 25 s on 16 vCPUs (AMD EPYC).", "Our DFT code, r²SCAN+rVV10 single point with band energies, 2 runs (12 atoms, 135 k-points): 30 s (bands at 16 k-points) and 32 s (bands at 15 k-points) on 4 vCPUs (AMD EPYC).", "Our DFT code, r²SCAN+rVV10 single point with density of states (12 atoms, 4×4×4 k-mesh, 8×8×8 k-mesh for the density of states): 20 s on 16 vCPUs (AMD EPYC 9R45).", "Our DFT code, r²SCAN+rVV10+SOC single point with density of states (12 atoms, 4×4×4 k-mesh, 8×8×8 k-mesh for the density of states): 3.6 min on 16 vCPUs (AMD EPYC).", "Our DFT code, r²SCAN+rVV10+SOC single point with band energies (12 atoms, 4×4×4 k-mesh, bands at 13 k-points): 88 s on 4 vCPUs (Intel Xeon 6975P-C).", "Together these used 1.7 vCPU-hours and 4 s of an H100."]}}